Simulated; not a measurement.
{"formula": "In2AlSb3", "space_group": "I-4m2", "property": "point defect", "of": {"defect": "O on Sb's site", "site": ["Sb", "4f", 0, 0.5, 0.5762]}, "method": {"name": "HSE06 supercell at one k-point, with the atoms held where r²SCAN+rVV10 left them after a search in PBEsol, and corrected for its size", "program": "VASP 6.6.1, with our DFT code for the band gap and the permittivities, our DFT code for the step to the valence-band top, and pydefect 0.10.1 for the correction", "known_error": "Twenty donors' levels were 0.13 eV from measured ones on average, but the eight deeper than 0.1 eV were 0.3 off and the worst 1.2. Any check of this hybrid's levels against measurement, here or in the notes, used r²SCAN's step from the supercell's highest filled level to the valence-band top. None was repeated with the hybrid's own step, which is used here. That step is calculated in our DFT code, and is taken to be the same in VASP."}, "notes": ["Charges from +1 to −3 were calculated, in a supercell of 54 atoms whose images lie 13.6 Å apart. There, at one mean-value k-point, away from Γ, VASP relaxed 19 defect structures with PBEsol, and then, with r²SCAN+rVV10, the best at each charge that the defect held. A relaxation stops, often at its first step in the second functional, once it is predicted to gain under 4 meV more in the first or 8 meV in the second, and that gain is counted. One that runs out of steps may have up to 50 meV left. The size correction (after Kumagai and Oba) uses a static permittivity of 14.4 to 14.7 by axis. Of two sites it is on the one that is lowest at a charge of +1, by 1.46 eV in PBEsol. Its other charges were started only there, and on another site its levels may differ.", "Only the nearest neighbours are listed, so longer bonds may be left out.", "The remaining notes are on the crystal's structure and ground state.", "Without spin–orbit coupling, a narrow gap in r²SCAN+rVV10 of a compound of Sb, Te, Hg or Tl can be too wide as well as too narrow.", "With spin–orbit coupling a gap in r²SCAN+rVV10 is usually too narrow, so it needn't be nearer the real one than the gap without."], "values": {"host_band_gap_eV": 0.94, "stable_charges": [1, -1], "transition_levels": [{"charges": "+1/-1", "above_valence_band_eV": 0.51, "below_conduction_band_eV": 0.43}]}, "structure": {"cell": {"a": 4.519, "c": 19.214}, "sites": [["In", "4e", 0, 0, 0.3365], ["Al", "2a", 0, 0, 0], ["Sb", "2c", 0, 0.5, 0.25], ["Sb", "4f", 0, 0.5, 0.5762]], "relaxed_in": "r²SCAN+rVV10", "starting_structure": "a calculated one, made by putting other elements into a structure from the Materials Project or the Crystallography Open Database and relaxing it with the learned potential PET-OMat"}, "ground_state": {"method": "r²SCAN+rVV10", "program": "our DFT code", "energy_above_hull_meV_per_atom": 8, "magnetic_order": "none"}, "notes_on_the_results": {"notes": ["VASP then ran HSE06 on five of the defect's structures and on the perfect cell, with the atoms held. Those are the states that were stable in r²SCAN or might become so, and the hybrid hasn't tested any other charge. The valence-band top is the perfect cell's highest level, moved by HSE06's own step from its k-point to the true top, and the gap of 0.9 eV is HSE06's by our DFT code. These values leave out spin–orbit coupling, which narrows the ground state's gap by 0.21 eV. The step from the perfect cell's highest filled level to the valence-band top is 0.21 eV, by two HSE06 runs in our DFT code on r²SCAN+rVV10's structures: the perfect supercell at its one k-point, and the crystal's own cell on a k-mesh. Having only one k-point shifts that level, usually downwards through the exact exchange, and counting the step from it cancels that error.", "As the Fermi level rises through the gap, the defect's charge goes from +1 to −1. (+1/−1) lies 0.51 eV above the valence-band top and 0.43 eV below the conduction-band bottom. It takes more than one electron at once (negative U), and there the charge 0 lies 0.21 eV higher.", "Counting from the valence-band top, the study from r²SCAN+rVV10's energies, in the same gap, has (+1/−1) at 0.27 eV.", "At a charge of +1, it has 2 Al at 1.75 Å, where Sb had 2 Al at 2.69 Å and 2 In at 2.81 Å (of which 2 In are now 4.00 to 4.05 Å away), and lies 0.9 Å off the site. At a charge of −1, it has 2 Al at 1.75 Å, where Sb had 2 Al at 2.69 Å and 2 In at 2.81 Å (of which 2 In are now 3.29 to 3.36 Å away), and lies 1.2 Å off the site, and 2 In atoms have moved 0.7 Å towards the defect's site."]}, "run_times": {"this_property": ["Our DFT code, r²SCAN single point, 2 runs (6 atoms): 7 s (75 k-points) and 12 s (243 k-points) on 4 vCPUs (AMD EPYC).", "Our DFT code, r²SCAN single point with band energies, 3 runs (6 atoms, 147 k-points): from 7 s (bands at 4 k-points) to 18 s (bands at 65 k-points) on 4 vCPUs (AMD EPYC), summing to 33 s.", "Our DFT code, HSE06 single point (6 atoms, 72 k-points): 26 s on 16 vCPUs (AMD EPYC).", "Our DFT code, r²SCAN DFPT Γ-point phonons, permittivity and Born charges with their ground state (6 atoms, 243 k-points, further k-points of its own for the field's response): 49 s on 16 vCPUs (AMD EPYC).", "pydefect, finite-size charge corrections, 24 runs: 2 to 3 s each on 4 vCPUs, summing to 52 s.", "Our DFT code, HSE06 single point of the perfect supercell for the step to the valence-band top (54 atoms, 1 k-point): 19 s on 16 vCPUs (Intel Xeon).", "Our DFT code, HSE06 single point with band edges for the step to the valence-band top (6 atoms, 108 k-points): 25 s on 16 vCPUs (Intel Xeon).", "Its runs, timed or not, include those on the perfect crystal, and the semilocal search for the defect's structures."]}}